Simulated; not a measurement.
{"formula": "CaSnO3", "space_group": "R-3", "property": "relaxed structure and formation energy", "method": {"name": "r²SCAN", "program": "dft", "known_error": "On oxides and halides in our tests, it missed measured formation enthalpies by 0.07 eV per atom and volumes by 1% on average. Its competing phases and elements may have used one too. Put on one zero, their energies agreed within 0.13 meV per atom in nine of ten, but about one magnetic run in fifty ended in another state."}, "notes": ["A learned potential took the relaxation's first steps, and DFT finished it. No distortion of lower symmetry was looked for, except any that an order of spins or orbitals brings, so the crystal may be unstable against one.", "The values with spin–orbit coupling rest on a further run, with no atom moved. All the others leave it out.", "The hull is built from a list of measured and predicted phases of these elements, in the same method. Most of those were relaxed by a learned potential and then loosely by DFT, which in a few left the potential's cell as it was.", "The formation energy is relative to fcc Ca, grey Sn and O₂ molecules.", "A real form can lie above another if it is made at high pressure or temperature. DFT can also misrank two forms, as r²SCAN puts rutile above anatase, and hcp Co above bcc.", "The gap in r²SCAN is typically 20 to 30% too narrow, by our tests."], "structure": {"cell": {"a": 5.502, "c": 15.3}, "sites": [["Ca", "6c", 0, 0, 0.1376], ["Sn", "6c", 0, 0, 0.3456], ["O", "18f", 0.0195, 0.3885, 0.924]], "relaxed_in": "r²SCAN", "before_relaxation": {"source": "a measured one from the Crystallography Open Database", "space_group": "R-3", "cell": {"a": 5.487, "c": 15.287}, "sites": [["Ca", "6c", 0, 0, 0.133], ["Sn", "6c", 0, 0, 0.3447], ["O", "18f", 0.018, 0.389, 0.929]]}}, "values": {"formation_energy_eV_per_atom": -2.487, "energy_above_hull_meV_per_atom": 13, "cohesive_energy_eV_per_atom": 5.26, "band_gap_eV": 3.79, "gap_is_direct": false, "least_direct_gap_eV": 4.09, "density_g_per_cm3": 5.14, "volume_Å3_per_atom": 13.37, "magnetic_order": "none", "formation_energy_with_spin_orbit_eV_per_atom": -2.482, "band_gap_with_spin_orbit_eV": 3.79, "least_direct_gap_with_spin_orbit_eV": 4.09, "dimensions_of_bonding": 3, "is_polar": false, "nearest_neighbours_Å": {"Sn–O": 2.06, "Ca–O": 2.29}, "neighbours": {"Ca": "6 O (3 at 2.29 and 3 at 2.46 Å) [CaO₆ octahedron, angles 70 to 104°]", "Sn": "6 O (3 at 2.06 and 3 at 2.12 Å) [SnO₆ octahedron, angles 80 to 99°]", "O": "2 Sn at 2.06 and 2.12 Å and 2 Ca at 2.29 and 2.46 Å"}, "shortest_distances_of_other_pairs_Å": {"Ca–Sn": 3.18, "Sn–Sn": 3.2, "Ca–Ca": 3.3}, "lowest_mixture_of_other_formulas": [{"formula": "Ca2Sn3O8", "space_group": "C2/m", "share_of_atoms": 0.65, "formation_energy_eV_per_atom": -2.338, "structure_is_from": "the Materials Project"}, {"formula": "Ca2SnO4", "space_group": "Pbam", "share_of_atoms": 0.35, "formation_energy_eV_per_atom": -2.732, "structure_is_from": "the Materials Project"}], "energy_above_that_mixture_meV_per_atom": -11}, "measured": ["Measured at an unlisted temperature: a = 5.487 Å and c = 15.287 Å (Journal of Applied Crystallography 11, 289, 1978; COD 1004020). The relaxed volume is 0.6% larger. In the measured cell, the relaxed fractional coordinates put every atom within 0.08 Å of its measured place.", "Measured: band gap 4.4 eV (powder, optical absorption).", "Measured on CaSnO3 (perovskite type, Pnma): density 5.572 g/cm³ (X-ray cell volume).", "Measured: volume 13.29 Å³/atom (diffraction)."], "notes_on_the_results": {"notes": ["Through its 6 O, Ca shares a face with 1 Sn, edges with 3 Ca, and corners with 9 Sn. Through its 6 O, Sn shares a face with 1 Ca, edges with 3 Sn, and corners with 9 Ca.", "The crystal lies 13 meV per atom above another structure of this formula, a measured one (COD 9015404) in space group Pnma. That structure has a formation energy of −2.500 eV per atom and 12.4 Å³ per atom, and is listed with 20 atoms in its primitive cell. On its own mesh of k-points, that structure's gap is 3.2 eV in r²SCAN.", "The relaxed crystal is itself among the listed phases, one from the Materials Project, and the Materials Project or the COD lists a sample in its space group.", "No moments survive from a start with parallel spins.", "The band gap is indirect, from a point near k = (0.1, 0.27, 0.59) to Γ. The least direct gap lies at a point near k = (0.04, −0.01, 0.07). Here k is in the reciprocal axes of the conventional cell."]}, "run_times": {"relaxation_and_ground_state": ["r²SCAN single point, 3 runs (10 atoms): from 4 s (4×4×4 k-mesh, spin-polarised) to 6 s (4×4×4 k-mesh) on 4 vCPUs (AMD EPYC), summing to 15 s.", "r²SCAN relaxation (10 atoms, 4×4×4 k-mesh, 5 steps): 5 s on 4 vCPUs (Intel Xeon 6975P-C).", "r²SCAN single point with band energies, 5 runs (10 atoms, 4×4×4 k-mesh): from 6 s (bands at 8 k-points) to 10 s (bands at 89 k-points) on 4 vCPUs (AMD EPYC), summing to 39 s.", "r²SCAN+SOC single point with band energies (10 atoms, 4×4×4 k-mesh, bands at 12 k-points): 6 s on 16 vCPUs (AMD EPYC).", "Together these used 5.5 vCPU-minutes."]}}